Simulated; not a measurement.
{"formula": "Nd", "space_group": "Fm-3m", "property": "relaxed structure and formation energy", "method": {"name": "r²SCAN", "program": "our DFT code", "known_error": "On elements in our tests, it missed measured volumes by 1.5% on average. Its competing phases and elements may have used one too. Put on one zero, their energies agreed within 0.13 meV per atom in nine of ten, but about one magnetic run in fifty ended in another state."}, "notes": ["A learned potential took the relaxation's first steps, and DFT finished it. No distortion of lower symmetry was looked for, except any that an order of spins or orbitals brings, so the crystal may be unstable against one.", "The hull is built from a list of measured and predicted phases of these elements, in the same method. Most of those were relaxed by a learned potential and then loosely by DFT, which in a few left the potential's cell as it was.", "The states at the Fermi level are averaged over about 0.1 eV.", "A real form can lie above another if it is made at high pressure or temperature. DFT can also misrank two forms, as r²SCAN puts rutile above anatase, and hcp Co above bcc.", "Nd is calculated as trivalent, with its 4f electrons held in the core, so their moment and levels are left out. Its PAW file is pslibrary's, regenerated with an added f projector that was set by agreement with VASP.", "Holding 4f in the core leaves false steps in formation energy from one lanthanide to the next. The energy above the hull mostly cancels these steps. A frozen 4f shell overstates the lanthanides' contraction. In our r²SCAN tests against measured cells, insulators' volumes were typically 2% too large with Pr or Nd and 1 to 2% too small with Dy to Tm, against 0.5% too large with Y, La or Lu."], "values": {"formation_energy_eV_per_atom": 0.012, "energy_above_hull_meV_per_atom": 12, "band_gap_eV": 0.0, "states_at_fermi_level_per_eV_per_atom": 1.3, "unenhanced_sommerfeld_coefficient_mJ_per_K2_per_mol_of_atoms": 3.06, "density_g_per_cm3": 6.74, "volume_Å3_per_atom": 35.53, "magnetic_order_without_4f_moments": "none", "dimensions_of_bonding": 3, "is_polar": false, "nearest_neighbours_Å": {"Nd–Nd": 3.69}, "neighbours": {"Nd": "12 Nd at 3.69 Å [cuboctahedron]"}}, "measured": ["The measured magnetic order is ferromagnetic, by magnetic susceptibility, at low temperature (quoted by Nature, in a report of 1969). The calculation holds the 4f electrons of Nd in the core, and so leaves out their moments.", "The measured Curie temperature is 29 K, by magnetic susceptibility (quoted by Nature, in a report of 1969). The calculation holds the 4f electrons of Nd in the core, and so leaves out their moments.", "A real order can be non-collinear, or repeat over a longer distance than any of the few arrangements that are calculated.", "Measured on Nd (P63/mmc): Sommerfeld coefficient 58 mJ/(K²·mol of atoms) (low-temperature specific heat).", "Measured on Nd (dhcp, P63/mmc): Sommerfeld coefficient 58 mJ/(K²·mol of atoms) (apparent low-temperature linear term, magnetically ordered state, heat capacity).", "Measured on Nd (dhcp, P63/mmc): band gap 0 eV (a metal, no gap).", "Measured on Nd (phase not stated): band gap 0 eV (metallic, no gap).", "Measured on Nd (hcp, P63/mmc): density 7.004 g/cm³.", "Measured on Nd (P63/mmc): density 6.96 g/cm³ (at STP).", "Measured on Nd (phase not stated): density 7 g/cm³ (293 K, one allotrope, not named).", "Measured on Nd (P63/mmc): volume 34.18 Å³/atom (diffraction)."], "structure": {"cell": {"a": 5.219}, "sites": [["Nd", "4a", 0, 0, 0]], "relaxed_in": "r²SCAN", "before_relaxation": {"source": "a calculated one from the Materials Project", "space_group": "Fm-3m", "cell": {"a": 5.21}, "sites": [["Nd", "4a", 0, 0, 0]]}}, "notes_on_the_results": {"notes": ["The formation energy is relative to double hcp Nd.", "Another structure of this formula, a measured one (COD 9008526) in space group P6_3/mmc, lies 12 meV per atom below the crystal. That structure has a formation energy of 0.001 eV per atom and 35.4 Å³ per atom, and is listed with 4 atoms in its primitive cell. On its own mesh of k-points, that structure's gap is zero in r²SCAN.", "The relaxed crystal is itself among the listed phases, one from the Materials Project, and the Materials Project or the COD lists a sample in its space group.", "No lower state came from starting with parallel or opposed spins."]}, "run_times": {"relaxation_and_ground_state": ["Our DFT code, r²SCAN single point, 5 runs: from 5 s (1 atom, 12×12×12 k-mesh, light settings) to 8 s (2 atoms, 864 k-points, spin-polarised, light settings) on 4 vCPUs (AMD EPYC), summing to 36 s.", "Our DFT code, r²SCAN relaxation, 4 runs (1 atom, 4 steps): from 8 s (14×14×14 k-mesh) to 11 s (14×14×14 k-mesh, spin-polarised) on 4 vCPUs (AMD EPYC), summing to 38 s.", "Our DFT code, r²SCAN single point with band energies (1 atom, 11×11×11 k-mesh, bands at 199 k-points): 6 s on 4 vCPUs (AMD EPYC).", "Together these used 5.3 vCPU-minutes."]}}